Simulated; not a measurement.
{"formula": "Ag3SnTe2", "space_group": "C2/m", "property": "plasma frequency and Fermi velocity", "method": {"name": "r²SCAN+rVV10", "program": "The DFT code and BoltzTraP2 26.3.1", "known_error": "In our tests on 28 metals, its plasma frequencies missed the measured ones by 13% in the median and were mostly too high, most of all in the magnets Fe and FeSn, at 1.7 and 2.6 times the measured."}, "notes": ["BoltzTraP2 interpolated the bands from 481 irreducible k-points. The sums over the Fermi surface are at 300 K, without spin–orbit coupling. The plasma frequency is Drude's, unscreened. All electrons are taken to have one mean free path λ, which isn't calculated. Correlations that make electrons heavier are left out.", "The remaining notes are on the crystal's structure and ground state.", "r²SCAN+rVV10 puts Cu's and Ag's filled d levels too high, so such a compound's gap is typically 0.6 to 1.1 eV too narrow, and can close."], "caution": "Some of these results are doubtful; see the notes after them.", "values": {"plasma_frequency_eV": 1.33, "rms_fermi_velocity_1e5_m_per_s": 5.2, "resistivity_times_mean_free_path_1e-16_ohm_m2": 153, "lowest_plasma_frequency_eV": 1.2, "highest_plasma_frequency_eV": 1.4, "resistivity_times_mean_free_path_along_best_axis_1e-16_ohm_m2": 126, "resistivity_times_mean_free_path_along_worst_axis_1e-16_ohm_m2": 189}, "structure": {"cell": {"a": 15.627, "b": 4.407, "c": 12.143, "beta": 128.11}, "sites": [["Ag", "4i", 0.0102, 0, 0.1247], ["Ag", "4i", 0.3227, 0, 0.7294], ["Ag", "4i", 0.3331, 0, 0.0378], ["Sn", "4i", 0.1021, 0, 0.5194], ["Te", "4i", 0.2014, 0, 0.1355], ["Te", "4i", 0.4731, 0, 0.6835]], "relaxed_in": "r²SCAN+rVV10", "starting_structure": "a calculated one from the Alexandria database"}, "ground_state": {"method": "r²SCAN+rVV10", "program": "dft", "energy_above_hull_meV_per_atom": 130, "magnetic_order": "none"}, "notes_on_the_results": {"notes": ["The plasma frequency is 1.40 eV at 9° from the normal to the bc plane, 1.37 at 9° from c and 1.20 along b, with a root mean square of 1.33. On their own k-mesh, these sums have 0.068 states per eV and atom at the Fermi level.", "The resistivity times λ is 126 × 10⁻¹⁶ Ω m² at 14° from the normal to the bc plane, 157 at 14° from c and 189 along b, with a harmonic mean of 153.", "In this method it has few carriers, whose number rests on a slight overlap of the bands, so these figures are only rough."]}, "run_times": {"this_property": ["r²SCAN+rVV10 single point with band energies, 5 runs (12 atoms, 160 k-points): from 36 s (bands at 69 k-points) to 58 s (bands at 320 k-points) on 16 vCPUs (Intel Xeon), summing to 3.8 min.", "BoltzTraP2, band interpolation and Boltzmann transport, 3 runs (12 atoms, 2 bands): from 3 s (69 irreducible k-points) to 3 s (481 irreducible k-points) on 4 vCPUs (AMD EPYC), summing to 9 s.", "Together these used 62 vCPU-minutes."]}}